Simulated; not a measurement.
{"formula": "MgSO4", "space_group": "Pnma", "property": "surface energy and band edges", "of": {"face": "(0 2 1)", "termination": "0.5 O (out of MgSO2), with half a plane of O at 0.70 Å, half a plane of O at 0.89 Å, MgSO1.5 (out of MgSO2) at 1.43 Å and O at 2.03 Å beneath it as cut"}, "method": {"name": "r²SCAN on a slab, with HSE06 for the band edges that are marked so", "program": "dft", "known_error": "In our tests on ten faces, ionisation energies were on average 0.4 eV off in HSE06 and 0.8 in r²SCAN, and up to 1.1 and 1.7 too low (MgO), and seven faces' affinities 0.3 and 0.4 eV off on average, and up to 0.9 and 1.2; the surface energy is untested."}, "notes": ["The band edges are the crystal's own, and leave out the face's states in the gap.", "The cut isn't flat, but goes round some atoms.", "The cut breaks 12.0 Mg–O (1.98 to 2.26 Å) bonds per nm², for the two new faces together.", "The slab is bare and stoichiometric. A learned potential (PET-OMat) chose its cut and starting positions, from which r²SCAN relaxed it, with its middle held. A reconstruction may have been missed.", "The remaining notes are on the crystal's structure and ground state.", "The gap in r²SCAN is typically 20 to 30% too narrow, by our tests."], "caution": "Some of these results are doubtful; see the notes after them.", "values": {"surface_energy_J_per_m2": 0.54, "ionisation_energy_eV": 8.29, "electron_affinity_eV": 1.65, "ionisation_energy_hse06_eV": 9.19, "electron_affinity_hse06_eV": 1.35, "gap_at_face_eV": 5.99, "filled_surface_states_above_valence_top_eV": 0.33, "empty_surface_states_below_conduction_bottom_eV": 0.31, "tensile_surface_stress_averaged_over_directions_N_per_m": 1.5, "outer_atoms_move_out_from_slab_middle_A": {"O": -0.42}}, "structure": {"cell": {"a": 8.611, "b": 6.66, "c": 4.756}, "sites": [["Mg", "4a", 0, 0, 0], ["S", "4c", 0.1788, 0.25, 0.476], ["O", "4c", 0.1244, 0.25, 0.7728], ["O", "4c", 0.3529, 0.25, 0.4613], ["O", "8d", 0.1249, 0.0674, 0.3367]], "relaxed_in": "r²SCAN", "starting_structure": "a measured one from the Crystallography Open Database", "slab": {"atoms": 144, "thickness_A": 16.4, "surface_cell": {"a": 8.61, "b": 11.61, "gamma": 90.0}}}, "ground_state": {"method": "r²SCAN", "program": "dft", "energy_above_hull_meV_per_atom": 5, "magnetic_order": "none"}, "notes_on_the_results": {"notes": ["Relaxing moves O atoms by up to 1.2 Å, so the values are of a face that has rearranged, and may no longer end as it was cut.", "The gap is wider than any in our tests, so the band edges may be off by more than in those.", "The remaining notes are on the crystal's structure and ground state.", "The crystal lies 5 meV per atom above another structure of this formula, a measured one (COD 2300128) in space group Cmcm."]}, "run_times": {"this_property": ["The learned potential PET-OMat, first guess at the structure, which DFT may not use (24 atoms): 9 s on 4 vCPUs (Intel Xeon).", "The learned potential PET-OMat, screening and relaxations of candidate slabs, 4 runs: from 2.4 min (at most 128 atoms, 1 face) to 12 min (at most 128 atoms, 12 faces) on 16 vCPUs (AMD EPYC), summing to 23 min.", "r²SCAN relaxation in a fixed cell, 8 runs (cell with vacuum): from 26 s (48 atoms, 8 k-points, 7 steps) to 1.9 min (144 atoms, 4 k-points, 7 steps) on 16 vCPUs (Intel Xeon), summing to 7.4 min.", "r²SCAN single point, 9 runs (cell with vacuum): from 33 s (72 atoms, 10 k-points) to 99 s (144 atoms, 6 k-points) on 16 vCPUs (Intel Xeon), summing to 7.4 min.", "r²SCAN single point, 6 runs: from 18 s (24 atoms, 54 k-points) to 60 s (48 atoms, 6 k-points, cell with vacuum) on 4 vCPUs (Intel Xeon), summing to 3.6 min.", "r²SCAN single point with band energies, 4 runs (cell with vacuum): from 76 s (72 atoms, 10 k-points, bands at 18 k-points) to 4.7 min (144 atoms, 6 k-points, bands at 14 k-points) on 16 vCPUs (Intel Xeon), summing to 9.0 min.", "r²SCAN single point with band energies, 2 runs (24 atoms, bands at 1 k-point): 9 s (24 k-points) and 14 s (32 k-points) on 4 vCPUs (Intel Xeon).", "HSE06 single point with band energies (24 atoms, 24 k-points, bands at 2 k-points): 20 s on 16 vCPUs (AMD EPYC).", "HSE06 single point, 4 runs (cell with vacuum): from 79 s (48 atoms, 6 k-points) to 6.5 min (96 atoms, 4 k-points) on 16 vCPUs (Intel Xeon), summing to 11 min.", "Together these used 16 vCPU-hours.", "These runs were for 4 cuts of its faces together."]}}